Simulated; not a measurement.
{"formula": "MnAl2TeO8", "space_group": "Cmmm", "property": "magnetic ordering temperature, exchange couplings and magnons", "method": {"name": "r²SCAN+U (U = 1.7 eV on Mn) fit to collinear orders' energies, with a classical Monte Carlo", "program": "The DFT code and UppASD 6.0.2", "known_error": "On oxides and fluorides with a U it was mostly too low, and came within a quarter of the measured ordering temperature for 7 of 9 in our first test but only 1 of 11 in a second, where it gave 0.1 to 2 times the measured one, and it was far too high for a ferromagnetic iodide."}, "notes": ["These values belong to the calculated collinear order, which may well not be the real one, and another order would have others.", "The couplings are from the energies of collinear orders, with the relaxed crystal held. 10 runs were made, in cells of up to 24 atoms. The k-meshes have 40 to 48 points.", "They are fitted to E = −Σ J e·e over pairs of unit vectors, so a positive J favours parallel spins. There are 5 couplings, out to 8.5 Å, which take in those of longer bonds. The fit has no separate term for one bond within that reach. They have as many terms as there are energies, so nothing tests the fit.", "The model leaves out anisotropy, which can hold a collinear order against a small gain.", "The Curie–Weiss temperature is much rougher than an ordering temperature, and can have the wrong sign where couplings compete.", "A coupling's neighbours are the number of such pairs that an atom of its first site has, on average.", "With the same couplings, quantum spins S would have mean-field and Curie–Weiss temperatures (S + 1)/S times as large as these classical ones.", "With a U the couplings and magnons may still be too strong. Classical spins order too low, which can hide that in the temperature.", "The values leave out spin–orbit coupling.", "The remaining notes are on the crystal's structure and ground state.", "In our tests on oxides, the gap in r²SCAN with a U missed measured ones by 0.5 eV on average, and was about as often too wide as too narrow.", "r²SCAN+U can choose the wrong magnetic order, or give one to a crystal that really has none."], "caution": "Some of these results are doubtful; see the notes after them.", "values": {"neel_temperature_K": null, "mean_field_temperature_K": null, "curie_weiss_temperature_K": -21, "model_keeps_the_order": false, "magnon_bandwidth_meV": null, "mean_spins_with_what_they_induce_μB": {"Mn": 3.0}, "chief_couplings": [{"pair": "Mn–Mn", "distance_Å": 4.45, "neighbours": 4, "spins": "half opposed", "J_meV": -0.35}, {"pair": "Mn–Mn", "distance_Å": 5.83, "neighbours": 2, "spins": "opposed", "J_meV": -0.12}, {"pair": "Mn–Mn", "distance_Å": 6.17, "neighbours": 2, "spins": "opposed", "J_meV": -1.75}, {"pair": "Mn–Mn", "distance_Å": 7.33, "neighbours": 8, "spins": "half opposed", "J_meV": -0.02}, {"pair": "Mn–Mn", "distance_Å": 8.49, "neighbours": 4, "spins": "parallel", "J_meV": -0.05}]}, "structure": {"cell": {"a": 6.172, "b": 6.412, "c": 5.829}, "sites": [["Mn", "2a", 0, 0, 0], ["Al", "4l", 0, 0.5, 0.2395], ["Te", "2d", 0, 0, 0.5], ["O", "4g", 0.3037, 0, 0], ["O", "4h", 0.3097, 0, 0.5], ["O", "8n", 0, 0.1951, 0.2498]], "relaxed_in": "r²SCAN+U (U = 1.7 eV on Mn)", "starting_structure": "a calculated one from the Alexandria database"}, "ground_state": {"method": "r²SCAN+U", "program": "dft", "energy_above_hull_meV_per_atom": 40, "magnetic_order": "antiferromagnetic"}, "notes_on_the_results": {"notes": ["All of one atom's couplings add up to: Mn +3.55 meV. In such a sum each counts as positive where it favours this order. In the model, parallel spins lie 4.5 meV per spin above this order, with the structure held.", "Cooled in UppASD, the model ends in a spiral or canted state, 0.03 meV per spin below this order. That gain is 1.6% of the cooled state's energy. In that state the Mn–Mn pairs at 4.45 Å that are parallel in this order have a mean cosine of −0.10, and the Mn–Mn pairs at 4.45 Å that are opposed in this order have a mean cosine of −0.06.", "In a classical Monte Carlo (UppASD) the cooled state orders at 2.5 K, against 14 K in mean field. Since that state isn't the collinear order that was calculated, neither of its temperatures is given as a value. In two directions or three the order has next to no stiffness against a slow twist, since its couplings are weak there, or cancel. The Monte Carlo's figure then rests on what little holds the order together, and on the shape of the sample that was simulated, so it isn't given as a value. Whether and where the real crystal orders would also depend on quantum fluctuations and on the anisotropy, which is left out."]}, "run_times": {"this_property": ["r²SCAN+U single point, 10 runs (24 atoms, spin-polarised): from 14 s (48 k-points) to 22 s (40 k-points) on 4 vCPUs (AMD EPYC), summing to 3.2 min.", "UppASD, classical Heisenberg Monte Carlo temperature scan with the model's ground state (2 spins and 20 couplings per cell, supercells of some thousands of spins): 46 s on 16 vCPUs (AMD EPYC).", "Together these used 25 vCPU-minutes."]}}